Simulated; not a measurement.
{"formula": "BaFe2(P2O7)F2", "space_group": "Pmmn", "property": "lattice thermal conductivity", "of": {"temperature_K": 600}, "method": {"name": "the phonons' Boltzmann equation with three-phonon, four-phonon and isotope scattering but none by spins, and wave-like tunnelling between branches, on forces from r²SCAN+U", "program": "The DFT code, phono3py 4.13 and FourPhonon 1.3, with our own scripts for the force constants", "known_error": "In our tests near 300 K, some in PBEsol, crystals that were too anharmonic for this method or had imaginary modes came out at 0.3 to 4 times the measured value."}, "notes": ["The forces are those of the antiferromagnetic state that was calculated, at 0 K. Heat that the spins carry is left out, and so is their scattering of phonons. That scattering would lower the lattice's part, above all where the spins are disordered. In our test at 300 K, MnF₂, MnO and MnTe, and NiO and Fe₂O₃ with a U, came out at 0.7 to 1.4 times their measured conductivities, but Cr₂O₃ at 3.4 times.", "An element's sites are numbered in the order in which the structure lists them.", "Wavevectors q are in the reciprocal axes of the conventional cell.", "The remaining notes are on the crystal's structure and ground state.", "In our tests on oxides, the gap in r²SCAN with a U missed measured ones by 0.5 eV on average, and was about as often too wide as too narrow.", "r²SCAN+U can choose the wrong magnetic order, or give one to a crystal that really has none."], "caution": "Some of these results are doubtful; see the notes after them.", "structure": {"origin_choice": 2, "cell": {"a": 6.888, "b": 11.848, "c": 4.595}, "sites": [["Ba", "2a", 0.25, 0.25, 0.3913], ["Fe", "4c", 0, 0, 0], ["P", "4e", 0.25, 0.6257, 0.5134], ["O", "2b", 0.25, 0.75, 0.3702], ["O", "4e", 0.25, 0.5476, 0.2521], ["O", "8g", 0.0657, 0.6167, 0.6925], ["F", "4e", 0.25, 0.1135, 0.8688]], "relaxed_in": "r²SCAN+U (U = 2.5 eV on Fe)", "starting_structure": "a measured one from the Crystallography Open Database"}, "values": {"conductivity_W_per_m_K": null}, "ground_state": {"method": "r²SCAN+U", "program": "dft", "energy_above_hull_meV_per_atom": 0, "magnetic_order": "antiferromagnetic"}, "notes_on_the_results": {"notes": ["The conductivity isn't settled, since at 600 K the calculated widths of its phonons are on average 10.9% of their frequencies, and we trust this perturbation theory only up to 8%. Without four-phonon scattering, whose calculated rates are unsure once they are so high, the mean width would be 7.0%. The fitted force constants give no imaginary phonon.", "The solution itself came to 1.29 W/(m K), as a mean over directions. That and the figures below may be far off, and count as no values. In our tests, crystals that were too anharmonic mostly came out at 0.4 to 0.9 times their measured conductivities, but CuI at 4 times. The force constants were fitted to the forces in 26 randomly displaced supercells, with Born charges found by perturbation theory with PBEsol+U, on the crystal as relaxed in that, with a U of 3.5 eV on Fe.", "By direction, the solution came to 1.20 W/(m K) along a, 1.41 along b and 1.26 along c.", "The heat capacity is 2.75 MJ/(m³ K). In displacements as large as classical thermal motion's, the cubic forces are 20% of the harmonic ones. The strongest bonds set that figure, which says little of a loosely held atom. Over all the modes, most of which carry little heat, the phonons' widths are on average 10.9% of their frequencies, and would be 7.0% without four-phonon scattering. Four-phonon collisions make 22% of the scattering of those that carry the heat.", "Half of the heat is carried by phonons below 54 cm⁻¹, and nine tenths below 484, in a spectrum that reaches 1203 and whose widest gap runs from 737 to 920. Half is carried by free paths of over 4.9 nm, in modes that hold 0.71% of the heat capacity. Half is carried by phonons that are faster than 2.5 km/s, and half by those that live longer than 1.8 ps. These medians follow whichever modes still carry the heat, so more scattering can raise them.", "By frequency, in steps of 100 cm⁻¹ from zero, the shares of the heat are 69, 12, 4, 3, 3, 2, 0, 0, 0 and 2%, with 5% above 1000. By branch, counted from the lowest at each wavevector, the first 6 carry 24, 19, 13, 4, 3 and 2%, and the other 78 together 35%.", "These are the 8 modes with the largest shares of the heat on this mesh of 189 wavevectors, each with its number of equivalent wavevectors, its frequency, speed and lifetime, and their joint share: branch 3 at q = (0, 0, 1/9), ×2, 40 cm⁻¹, 4.7 km/s, 8.4 ps, 5.3%; branch 1 at q = (0, 0, 1/9), ×2, 24 cm⁻¹, 2.9 km/s, 16 ps, 4.0%; branch 1 at q = (1/7, 0, 0), ×2, 20 cm⁻¹, 2.8 km/s, 19 ps, 3.5%; branch 1 at q = (0, 1/3, 1/9), ×4, 31 cm⁻¹, 2.4 km/s, 9.9 ps, 3.1%; branch 2 at q = (0, 1/3, 0), ×2, 32 cm⁻¹, 3.3 km/s, 7.1 ps, 2.9%; branch 2 at q = (1/7, 0, 0), ×2, 24 cm⁻¹, 3.3 km/s, 11 ps, 2.8%; branch 1 at q = (1/7, 1/3, 1/9), ×8, 36 cm⁻¹, 2.2 km/s, 5.8 ps, 2.7%; branch 3 at q = (0, 1/3, 0), ×2, 48 cm⁻¹, 3.9 km/s, 4.3 ps, 2.5%. The modes nearest Γ also stand for the longer waves that the mesh misses, so their shares, and those of the lowest frequencies, depend on the mesh. The four-phonon rates are sampled at random, so the lifetime and share of a mode that is scattered mostly that way can be far off.", "It would be 20% higher without four-phonon scattering, the same with one isotope of each element, and the same by relaxation times, which treat every collision as resisting the flow. Tunnelling between modes gives 44% of it, or 0.57 W/(m K), which is left out of the shares of the heat above. Our own correction for the longest sound waves, which phono3py's mesh samples poorly, gives 9% of the conductivity. In grains of 100 nm, whose walls scatter every phonon, it is 1.21 W/(m K), or 94% as much. Of the heat in those grains, tunnelling aside, half is carried below 63 cm⁻¹ and nine tenths below 549, and the lowest three branches carry 52%. With the bulk crystal's tunnelling, the conductivity within such a grain is 1.13 W/(m K) along a, 1.34 along b and 1.15 along c. Tunnelling isn't calculated again for the mean values without four-phonon scattering, with one isotope of each element and in grains, but is held at 0.57 W/(m K).", "By the fitted force constants, the lowest optical mode at Γ is 57 cm⁻¹, moving the atoms mostly along c, with 99% of its kinetic energy on Ba; and the lowest mode of the waves that double the cell, at q = (0, 1/2, 0), is 41 cm⁻¹, moving the atoms mostly along c, with 41% of its kinetic energy on Ba, 22% on O (12% on O3), 20% on Fe and 10% on P.", "At 600 K its phonons are strongly damped. Heat then also shifts their frequencies, which is left out, and can change the value by a third or more.", "A separate calculation of its harmonic spectrum, by frozen waves, found no imaginary mode at its own wavevectors."]}, "run_times": {"this_property": ["Drawing of randomly displaced supercells: 4 s on 4 vCPUs (AMD EPYC).", "r²SCAN+U single point, 30 runs (spin-polarised): from 90 s (168 atoms, 2 k-points) to 7.4 min (280 atoms, 2 k-points) on 16 vCPUs, summing to 1.9 h.", "PBEsol+U single point, 3 runs (56 atoms, spin-polarised): from 15 s (18 k-points) to 38 s (48 k-points) on 16 vCPUs, summing to 70 s.", "PBEsol+U search for the lowest filling of the orbitals (56 atoms, 4 k-points, spin-polarised, light settings): 2.0 min on 4 vCPUs (AMD EPYC).", "PBEsol+U relaxation (56 atoms, 18 k-points, spin-polarised, 7 steps): 80 s on 16 vCPUs (Intel Xeon).", "PBEsol+U single point with band energies, 2 runs (56 atoms, 48 k-points, spin-polarised): 45 s (bands at 21 k-points) and 93 s (bands at 45 k-points) on 16 vCPUs.", "PBEsol+U DFPT permittivity and Born charges with their ground state (56 atoms, 18 k-points, spin-polarised): 17 min on 16 vCPUs (AMD EPYC).", "phono3py and FourPhonon, phonon Boltzmann transport with three-phonon scattering and randomly sampled four-phonon processes, after a fit of force constants to given forces (28 atoms, 189 three-phonon q-points): 6.8 min on 16 vCPUs (AMD EPYC).", "Together these used 38 vCPU-hours."]}}